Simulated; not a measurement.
{"formula": "ThPd6Pb", "space_group": "P4/mmm", "property": "optical response and colour of a metal", "method": {"name": "r²SCAN", "program": "dft", "known_error": "In our tests on 21 metals, its reflectance near 633 nm missed the measured one by 4 percentage points in the median, but by 19 to 28 in copper, TiN and AuAl₂, and in an earlier test by 38 in VN."}, "notes": ["The spectrum is that of independent particles, without local fields or spin–orbit coupling. The free electrons' damping isn't calculated, but taken as 0.1 eV. The transitions between bands are smeared by 0.1 eV, and their lifetimes, which would smooth peaks and dips, are left out.", "A reflectance is a flat surface's at normal incidence, and the colour is that of its mirror reflection in daylight. They and ε are means over polarisations. The film is free-standing and has that mean ε, and the sunlight is AM1.5G. The sphere is far smaller than the wavelength, and a value for a range is a mean over photon energy.", "The lowest plasmon is taken as the first energy at which ε₁ rises through zero with an ε₂ under 2, or under 5 if that zero is sharp. The strongest peak of energy loss can lie far higher. Over 8 eV ε₁ often grazes zero, so the plasmon can be many eV wide, and another zero could have counted. Its energy hasn't been tested against measurement."], "values": {"unscreened_plasma_energy_of_free_electrons_eV": 3.47, "least_unscreened_plasma_energy_over_polarisations_eV": 3.13, "polarisation_of_plasmon_and_onset": "across c", "lowest_plasmon_eV": 9.98, "interband_onset_eV": null, "reflectance_percent": {"450 nm": 52, "550 nm": 56, "633 nm": 53, "650 nm": 53}, "permittivity_at_633_nm": {"ε1": 7.2, "ε2": 24}, "interband_ε2": {"0.5 eV": 17, "0.75 eV": 15, "1 eV": 33, "1.25 eV": 29, "1.5 eV": 30, "2 eV": 24, "3 eV": 16, "5 eV": 9.0}, "colour_CIELAB": {"L*": 79, "a*": -2, "b*": 2, "C*": 3}, "sunlight_absorbed_by_an_opaque_piece_percent": 45, "daylight_through_a_10_nm_film_percent": 18, "width_of_hyperbolic_range_eV": 0.0, "absorption_of_a_small_sphere_in_water_um2_per_um3": {"400 to 700 nm": 12, "700 to 1350 nm": 3.6}, "mean_interband_ε2_from_800_to_2500_nm": 25}, "structure": {"cell": {"a": 4.151, "c": 8.207}, "sites": [["Th", "1a", 0, 0, 0], ["Pd", "1c", 0.5, 0.5, 0], ["Pd", "1d", 0.5, 0.5, 0.5], ["Pd", "4i", 0, 0.5, 0.2508], ["Pb", "1b", 0, 0, 0.5]], "relaxed_in": "r²SCAN", "starting_structure": "a calculated one from the Open Quantum Materials Database"}, "ground_state": {"method": "r²SCAN", "program": "dft", "energy_above_hull_meV_per_atom": 0, "magnetic_order": "none"}, "notes_on_the_results": {"notes": ["The free electrons' plasma energy is 3.47 eV (3.6 across c and 3.1 along c). The plasmon is given for light polarised across c, where the crystal conducts best. That polarisation's ε₁ first rises through zero at 0.59 eV, but with an ε₂ of 11 that is too damped to count as a plasmon. The lowest zero that is sharp, or has little loss, is the plasmon at 9.98 eV.", "Up to 8 eV, the mean ε₂ of the transitions between bands has a local peak of 33 at 1.1 eV. For light polarised across c, the ε₂ of the transitions between bands is already over 1 at 0.3 eV, the lowest energy that is looked at, so no onset is given. A clear window, in which it stays under 1 just above the plasmon, is looked for only where the plasmon lies under 5 eV.", "At 633 nm, depending on the polarisation, it reflects 54% across c and 51% along c, a contrast of 3 points.", "The absorption of a small sphere of it in water has no strong, clear peak between 0.5 and 5 eV, but rises to 54 μm² per μm³ by 5 eV. The sphere's plasmon needs ε₁ near −3.5 and a small ε₂.", "From 2.26 eV to 3.16 eV, ε₁ is negative for one polarisation and positive for another, and that is the widest of several such stretches. But to count as hyperbolic it has to be larger in size than ε₂ in both, and no such range is 0.05 eV wide. Within that stretch it comes nearest at 2.92 eV, where ε is −2.7 + 16i across c and 3.7 + 18i along c."]}, "run_times": {"this_property": ["r²SCAN single point with independent-particle optics (8 atoms, 432 k-points, 153 bands, k·p interpolation between the k-points): 3.1 min on 4 vCPUs (Intel Xeon)."]}}